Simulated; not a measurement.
{"formula": "In2HfBr6", "space_group": "R-3", "property": "orbital make-up of the electronic states", "method": {"name": "r²SCAN+rVV10, with Löwdin's projections of the states", "program": "our DFT code", "known_error": "In our tests on 61 crystals, our DFT code and VASP agreed within 0.05 eV on a centre and 1 point on a share nine times in ten, but another choice of orbitals often changes a share by 10 to 60% of itself, and typically moves a centre by 0.1 eV, or by 0.3 for an early metal's d and 0.7 for a metal's p."}, "notes": ["Our DFT code projects the states on free atoms' orbitals, made orthogonal by Löwdin's method, and our own script averages over energy, so counts and shares are approximate.", "A shell's centre is the mean energy of the middle 80% of its filled states, over all its element's atoms, and its marks are the means around their 10% and 90% points. Its count includes its share of the bonds, so a formally empty shell has one too.", "Energies are from the valence-band top, and states are counted down to −17 eV. A shell may have gaps between its marks, so its centre is a mean and needn't be a level. Weight in a distant band can pull a mark far out, and the centre too.", "The shares of the highest filled and the lowest empty state are means over any states that are degenerate with them. Those within 0.3 eV can differ, since a flatter band nearby can outweigh that state.", "The rest of the states lies in shells that aren't named, such as most elements' outer s, or in no orbital, as between the atoms. Most metals' empty p shells aren't projected on, so their neighbours' counts and shares take in part of that weight.", "These states are calculated without spin–orbit coupling, which would split Br 4p, Hf 5d and In 5p.", "The remaining notes are on the crystal's structure and ground state.", "The gap of a halide in r²SCAN+rVV10 is typically 25 to 35% too narrow, by our tests."], "caution": "The crystal's structure or ground state is in some doubt; see the notes after the results.", "values": {"filled_shells": {"In 5s": {"electrons_per_atom": 2.0, "centre_eV": -2.1, "lower_mark_eV": -4.3, "upper_mark_eV": -0.2}, "In 5p": {"electrons_per_atom": 0.8, "centre_eV": null, "lower_mark_eV": null, "upper_mark_eV": -1.3}, "Hf 5d": {"electrons_per_atom": 2.5, "centre_eV": null, "lower_mark_eV": null, "upper_mark_eV": -1.7}, "Br 4p": {"electrons_per_atom": 5.3, "centre_eV": -2.22, "lower_mark_eV": -3.9, "upper_mark_eV": -0.9}}, "shares_within_0.3_eV_of_the_valence_band_top_percent": {"Br 4p": 56, "In 5s": 41, "Hf 5d": 2, "In 5p": 1, "the rest": 1}, "shares_within_0.3_eV_of_the_conduction_band_bottom_percent": {"Hf 5d": 71, "In 5p": 13, "Br 4p": 11, "the rest": 4}, "shares_of_the_highest_filled_state_percent": {"Br 4p": 52, "In 5s": 47, "In 5p": 1, "the rest": 1}, "shares_of_the_lowest_empty_state_percent": {"Hf 5d": 76, "In 5p": 15, "Br 4p": 7, "the rest": 3}}, "structure": {"cell": {"a": 7.45, "c": 17.711}, "sites": [["In", "6c", 0, 0, 0.2705], ["Hf", "3a", 0, 0, 0], ["Br", "18f", 0.1044, 0.3254, 0.0837]], "relaxed_in": "r²SCAN+rVV10", "starting_structure": "a calculated one, made by putting other elements into a structure from the Materials Project or the Crystallography Open Database and relaxing it with the learned potential PET-OMat"}, "ground_state": {"method": "r²SCAN+rVV10", "program": "our DFT code", "energy_above_hull_meV_per_atom": 5, "magnetic_order": "none"}, "notes_on_the_results": {"notes": ["Part of In 5p lies far down, among the s bands, which pull its lower mark down to −14.5 eV, and can pull its centre too, which comes out at −4.59 eV, so neither is given as a value.", "Part of Hf 5d lies far down, among the s bands, which pull its lower mark down to −12.4 eV, and can pull its centre too, which comes out at −3.80 eV, so neither is given as a value.", "The remaining notes are on the crystal's structure and ground state.", "The crystal's relaxation moved far from the starting structure.", "The crystal lies 5 meV per atom above another structure of this formula, one from OQMD in space group P2_1/c."]}, "run_times": {"this_property": ["Our DFT code, r²SCAN+rVV10 single point with density of states (9 atoms, 4×4×4 k-mesh, 9×9×9 k-mesh for the density of states): 15 s on 16 vCPUs (Intel Xeon)."]}}